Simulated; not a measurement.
{"material": "amorphous Sn₅₄Zn₂₉Al₁₇ oxide", "family": "amorphous oxide semiconductors", "design": {"base": "Sn", "second": "Al", "second_percent": 17, "third": "Zn", "third_percent": 29, "fourth": null, "fourth_percent": 0}, "nominal_atomic_percent": {"Al": 6.48, "O": 61.9, "Sn": 20.57, "Zn": 11.05}, "method": "One cell of this glass, which learned potentials quenched from the melt and DFT then relaxed. One cell's values scatter about the glass's. Springs kept the hot anions from pairing. So fast a quench leaves more disorder than a real glass has, and the composition may really crystallise or unmix. VASP then calculated the cells in r²SCAN+rVV10 at one k-point, without spin. A cell counts as relaxed if no force is over 0.15 eV/Å. A learned potential proposes how the ions follow a strain or a field, and directions in which it slides are pinned. That can leave one cell's modulus a fifth too high. The moduli are Voigt's averages, an upper bound. Neighbours are counted within 1.32 times the cation's usual distance to its three nearest anions, and their means are over the cations. The mean bond length averages each kind of bond's median. The formation energy is from the elements' crystals and molecules, whose runs had their own cutoff and k-meshes, with no correction. The electrons' responses are plain r²SCAN's. ε∞ is from our DFT code, by perturbation theory on a 3×3×3 mesh, with the cells as VASP had relaxed them. The ions' part of κ is VASP's, with Born charges from a finite field at one k-point. The spectrum is VASP's, of independent electrons on a 3×3×3 mesh, with the empty bands raised by HSE06's shift. Tauc's line is fitted where α is 30,000 to 200,000 per cm, and no gap is given where it ends well below the cells' lowest transitions. The index is at 633 nm, from our DFT code's ε∞, with that spectrum's dispersion.", "check_against_measurements": {"summary": "Against measurements on dense films and bulk glasses of oxides and oxynitrides, this method's mean error, and its root-mean-square error in a change, were: density 1% low and 5% (45 cases); Young's modulus 18% low and 21% (29 cases); index 1% high and 3% (34 cases); dielectric constant κ 3% low and 37% (76 cases); Tauc gap 13% low and 23% (31 cases, and 1 with no value). Over amorphous materials of all sorts, they were 1% high and 2% for 50 bond lengths, and 1% high and 13% for 53 coordination numbers. No formation energy or thermal conductivity was compared. Those cases had ε∞ from VASP's finite field at one k-point, so the index and κ with our DFT code's ε∞ haven't been compared with measurements.", "properties": {"density": {"bar": "met", "least_change_taken_as_resolved": "12%"}, "Young's modulus": {"bar": "missed, with an error in a change of 21% (23% among films), against a bar of 11% and 64% for predicting no change", "least_change_taken_as_resolved": "26%"}, "refractive index": {"bar": "missed, with an error in a change of 4.1% among films, against a bar of 3.5% and 19% for predicting no change", "least_change_taken_as_resolved": "7%"}, "dielectric constant κ": {"bar": "missed, with an error in a change of 37% (45% among films), against a bar of 15% and 90% for predicting no change", "least_change_taken_as_resolved": "57%"}, "mean bond length": {"bar": "missed, with an error in a change of 2.7% among films, against a bar of 2% and 22% for predicting no change", "least_change_taken_as_resolved": "4%"}, "mean coordination number": {"bar": "missed, with an error in a change of 13% (15% among films), against a bar of 10% and 69% for predicting no change", "least_change_taken_as_resolved": "17%"}}}, "atoms_in_the_cell": {"Al": 8, "O": 63, "Sn": 20, "Zn": 11}, "density_g_per_cm3": 5.872, "youngs_modulus_gpa": 117.575, "mean_coordination": 5.154, "mean_bond_length_angstrom": 2.01, "formation_energy_ev_per_atom": -2.002, "static_dielectric_constant": 13.952, "refractive_index": 2.039, "tauc_gap_ev": 2.593, "bulk_modulus_gpa": 110.869, "shear_modulus_gpa": 44.426, "electronic_dielectric_constant": 3.994, "hse06_gap_between_levels_at_gamma_ev": 2.282, "failures": [], "structure_from_the_learned_potential": {"cubic_cell_side_angstrom": 10.695, "positions_angstrom": {"Al": [[0.768, 1.756, 10.503], [8.573, 5.762, 7.306], [2.817, 10.144, 3.821], [4.812, 5.241, 9.886], [0.322, 8.514, 2.882], [3.625, 4.277, 7.116], [7.547, 9.141, 9.979], [2.395, 1.917, 5.654]], "O": [[8.954, 10.671, 2.08], [8.725, 1.279, 9.285], [1.02, 5.302, 1.273], [7.065, 6.653, 6.951], [6.833, 1.762, 2.145], [0.835, 6.544, 9.152], [1.629, 7.765, 6.064], [5.928, 9.307, 6.096], [2.496, 5.258, 5.859], [7.143, 6.921, 3.963], [3.75, 8.731, 4.254], [6.592, 9.676, 2.998], [10.328, 4.482, 7.105], [9.298, 9.453, 9.998], [9.977, 7.986, 1.538], [8.588, 9.626, 7.461], [9.782, 8.012, 4.065], [8.503, 10.299, 5.088], [3.496, 2.498, 4.451], [3.525, 8.366, 7.952], [0.437, 1.593, 8.763], [2.301, 4.868, 8.223], [3.045, 2.612, 7.083], [6.943, 10.595, 0.122], [7.91, 4.353, 8.431], [6.155, 1.323, 7.895], [3.484, 5.634, 3.244], [5.299, 4.137, 6.252], [4.659, 3.995, 8.698], [10.138, 2.143, 0.925], [1.073, 10.076, 3.342], [7.517, 3.163, 0.19], [1.63, 7.396, 3.194], [9.295, 2.228, 3.618], [4.246, 3.338, 1.822], [4.816, 6.818, 5.717], [4.428, 1.598, 10.382], [1.517, 2.64, 2.457], [1.756, 8.119, 0.478], [0.744, 2.243, 5.201], [5.3, 6.724, 9.155], [8.802, 4.996, 1.732], [10.343, 4.771, 3.91], [2.699, 0.158, 5.467], [6.587, 1.342, 5.052], [2.848, 0.148, 8.425], [4.469, 9.544, 10.602], [8.888, 6.638, 9.432], [8.25, 4.795, 5.706], [3.316, 5.575, 0.063], [6.385, 9.232, 8.686], [3.707, 0.282, 2.549], [4.459, 7.744, 1.794], [0.865, 9.192, 8.952], [9.854, 7.0, 6.813], [1.763, 0.425, 0.413], [7.291, 7.924, 0.506], [2.076, 2.928, 10.42], [0.305, 10.102, 6.598], [6.255, 4.133, 3.703], [10.207, 4.124, 9.922], [6.141, 5.202, 0.422], [8.943, 2.099, 6.708]], "Sn": [[2.769, 6.718, 1.657], [10.475, 7.818, 10.281], [3.002, 6.914, 4.735], [7.744, 0.668, 3.56], [5.482, 7.875, 7.504], [2.619, 9.563, 9.995], [2.266, 9.558, 6.965], [7.107, 0.144, 6.621], [9.727, 3.368, 5.299], [3.215, 1.741, 1.255], [8.244, 1.296, 0.61], [8.191, 5.092, 10.473], [1.519, 4.843, 10.056], [1.028, 6.055, 7.138], [10.081, 10.568, 8.438], [6.211, 3.648, 1.781], [9.625, 8.791, 5.858], [6.403, 5.556, 5.222], [9.527, 2.973, 8.402], [10.493, 3.851, 2.108]], "Zn": [[2.925, 3.858, 3.313], [5.817, 8.463, 4.321], [5.318, 2.716, 4.796], [6.284, 3.247, 7.872], [0.327, 1.176, 3.511], [8.918, 6.197, 3.517], [5.425, 7.668, 0.158], [5.51, 0.266, 9.488], [5.048, 9.716, 1.802], [3.365, 2.052, 8.855], [8.127, 8.793, 1.998]]}}, "structure_relaxed_by_dft": {"cubic_cell_side_angstrom": 10.688, "positions_angstrom": {"Al": [[0.773, 1.756, 10.494], [8.558, 5.811, 7.394], [2.813, 10.151, 3.834], [4.806, 5.221, 9.866], [0.325, 8.514, 2.869], [3.624, 4.281, 7.092], [7.558, 9.118, 9.941], [2.371, 1.922, 5.653]], "O": [[8.963, 10.667, 2.094], [8.738, 1.296, 9.308], [1.036, 5.33, 1.252], [7.062, 6.678, 6.942], [6.785, 1.733, 2.139], [0.814, 6.541, 9.134], [1.652, 7.753, 6.078], [5.868, 9.295, 6.094], [2.46, 5.225, 5.809], [7.137, 6.917, 3.967], [3.743, 8.726, 4.253], [6.59, 9.655, 2.976], [10.359, 4.455, 7.117], [9.306, 9.439, 9.969], [9.982, 7.973, 1.518], [8.575, 9.616, 7.465], [9.779, 8.011, 4.046], [8.449, 10.252, 5.085], [3.483, 2.479, 4.448], [3.502, 8.351, 7.994], [0.447, 1.593, 8.752], [2.376, 4.97, 8.209], [2.988, 2.638, 7.087], [6.977, 10.562, 0.112], [7.897, 4.339, 8.459], [6.14, 1.319, 7.912], [3.498, 5.631, 3.24], [5.29, 4.133, 6.245], [4.657, 3.964, 8.69], [10.143, 2.152, 0.932], [1.075, 10.072, 3.336], [7.558, 3.187, 0.256], [1.628, 7.389, 3.188], [9.229, 2.212, 3.644], [4.229, 3.354, 1.845], [4.79, 6.783, 5.744], [4.448, 1.613, 10.405], [1.509, 2.66, 2.447], [1.776, 8.116, 0.466], [0.721, 2.24, 5.186], [5.32, 6.699, 9.143], [8.844, 5.084, 1.699], [10.305, 4.757, 3.898], [2.689, 0.159, 5.483], [6.551, 1.317, 5.065], [2.878, 0.159, 8.416], [4.489, 9.526, 10.601], [8.869, 6.606, 9.314], [8.236, 4.775, 5.783], [3.326, 5.575, 0.057], [6.378, 9.222, 8.663], [3.695, 0.28, 2.549], [4.478, 7.72, 1.806], [0.877, 9.201, 8.928], [9.855, 6.982, 6.781], [1.78, 0.429, 0.396], [7.329, 7.865, 0.458], [2.082, 2.933, 10.397], [0.296, 10.081, 6.581], [6.286, 4.123, 3.711], [10.223, 4.137, 9.93], [6.122, 5.197, 0.423], [8.94, 2.073, 6.735]], "Sn": [[2.776, 6.71, 1.654], [10.492, 7.825, 10.259], [3.0, 6.904, 4.728], [7.717, 0.66, 3.568], [5.453, 7.858, 7.501], [2.643, 9.554, 9.976], [2.261, 9.548, 6.974], [7.061, 0.118, 6.634], [9.691, 3.36, 5.306], [3.214, 1.752, 1.265], [8.244, 1.294, 0.63], [8.159, 5.134, 10.469], [1.539, 4.849, 10.028], [1.024, 6.046, 7.113], [10.071, 10.579, 8.412], [6.191, 3.636, 1.793], [9.597, 8.778, 5.85], [6.42, 5.55, 5.235], [9.531, 2.986, 8.412], [10.499, 3.888, 2.076]], "Zn": [[2.888, 3.87, 3.348], [5.813, 8.456, 4.311], [5.309, 2.711, 4.793], [6.29, 3.24, 7.856], [0.297, 1.179, 3.484], [8.921, 6.222, 3.47], [5.434, 7.646, 0.163], [5.516, 0.265, 9.507], [5.024, 9.697, 1.816], [3.407, 2.06, 8.843], [8.117, 8.79, 1.97]]}}, "run_times": ["r²SCAN response to a field in our DFT code, 4 runs (97 to 102 atoms): 24 to 29 s each on one H100."]}